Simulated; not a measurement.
{"material": "amorphous Sc₂O₃ on InP", "family": "amorphous insulators on silicon, germanium and other cubic channels", "design": {"channel": "InP", "host": "Sc", "guest": "Sc", "share": 0.4, "nitrogen": 0}, "what": "one periodic stack of amorphous Sc₂O₃ and InP(001), with two interfaces", "formula": "In48Sc58O99P40", "method": "A stack is periodic, with two abrupt interfaces on InP(001), and has no native oxide, interlayer, hydrogen or fixed charge. Both of the channel's faces end in In. The insulator has just enough extra anions to take the electrons of the faces' cut bonds. The insulator was melted and quenched between the faces by the learned potential PET-MAD, with every mass set to 25 u, under restraints that keep the channel whole, its back bonds free of anions, the anions apart and the film unpolarised. Then r²SCAN relaxed it for up to about eight steps at one k-point, with the channel's inner planes held, and lined up the two sides by the potentials at their atoms. The insulator's edges are medians over 6 cells of the glass alone, which PET-MAD quenched and r²SCAN relaxed. They are from PBE0 with 1/ε∞ of exact exchange, in one snapshot of PET-MAD's zero-point and 300 K vibrations. The channel's edges are HSE06's at r²SCAN's lattice, with the valence edge raised as spin–orbit coupling raises r²SCAN's. The code is our DFT code, but for the channel's lattice and spin–orbit shift and the glass's ε∞, which are VASP's.", "check_against_measurements": {"summary": "This method failed its check, against internal photoemission from one group on 12 channels and photoemission from seven groups on silicon. Between channels, a change in the insulator's conduction edge over the channel's valence edge was 0.68 eV off (root mean square), where 0.5 was allowed and predicting no change gives 0.70. A change of insulator was 0.69 eV off for electrons, against 0.64, and 0.87 for holes, against 0.92. Without silica, both were about twice as far off as predicting no change. Against internal photoemission, the conduction edges of insulators other than silica lay 0.5 eV too low on silicon, on average, and 0.5 eV too high on germanium. Barriers for holes were 0.7 eV too high on average, and Al₂O₃'s and HfO₂'s on silicon 0.9 to 2.3 eV too high. Nine of the alloy channels weren't compared, SiGe among them. The channel's gap, which the barrier for electrons subtracts, is unchecked, as are the density, the permittivity and the bonds.", "properties": {}}, "caveats": ["The potential feels no long-range field, and it sets where the ions near the interface end up, and so the interface's dipole. Melting eight pairs again in r²SCAN moved their mean barriers by up to 0.7 eV, and the standard errors leave that out.", "A stack has a gap if r²SCAN gives it over 0.3 eV at its one k-point. The others are averaged in, and the mean is unsound if they are the majority.", "By our own rule, a cell is partly crystallised if its cations' strongest Bragg peak is over half a perfect crystal's. Glassy ones have 0.15 to 0.4 of it, and some lie between.", "The hybrid's gaps of these glasses can miss those of real films by about 2 eV either way. Silica's is 9.9 eV against a measured 8.9 (Afanas'ev and Stesmans, 2000)."], "this_stack": {"electron_barrier_ev": 2.775, "hole_barrier_ev": 1.673, "r2scan_gap_at_one_k_point_ev": 1.5}, "mean_of_all_stacks": {"electron_barrier_ev": 2.495, "hole_barrier_ev": 1.953, "percent_with_a_gap": 100.0}, "partly_crystallised": false, "strongest_bragg_peak_of_the_cations": 0.323, "mean_atom_of_the_channel_faces": {"bonds_to_insulator_anions": 2.188, "bonds_to_insulator_cations": 0.312, "bonds_along_the_face": 0.0, "share_with_under_four_bonds": 0.062}, "largest_force_left_ev_angstrom": 0.105, "quench_ps": 13.8, "structure_from_learned_potential": {"lattice_angstrom": [[11.81, 0.0, 0.0], [0.0, 11.81, 0.0], [0.0, 0.0, 31.822]], "sites_fractional": [["In", 0.0269, 0.0111, 0.4475], ["In", 0.2357, 0.26, 0.4572], ["In", 0.0151, 0.5365, 0.4721], ["In", 0.2631, 0.7269, 0.4746], ["In", 0.5246, 0.0488, 0.4612], ["In", 0.7631, 0.2537, 0.4677], ["In", 0.48, 0.472, 0.4844], ["In", 0.789, 0.8073, 0.4678], ["P", 0.1152, 0.3977, 0.4175], ["P", 0.3772, 0.1395, 0.4153], ["P", 0.1489, 0.8597, 0.4177], ["P", 0.3907, 0.6173, 0.4245], ["P", 0.6222, 0.3792, 0.4262], ["P", 0.8803, 0.1386, 0.415], ["P", 0.6277, 0.887, 0.4224], ["P", 0.8755, 0.6412, 0.4233], ["In", 0.0061, 0.2608, 0.3698], ["In", 0.2569, 0.0008, 0.3712], ["In", 0.0054, 0.7523, 0.3718], ["In", 0.2575, 0.5095, 0.3727], ["In", 0.5091, 0.2614, 0.3712], ["In", 0.7529, 0.0056, 0.3714], ["In", 0.503, 0.7513, 0.3745], ["In", 0.7496, 0.5046, 0.3756], ["P", 0.125, 0.125, 0.3247], ["P", 0.375, 0.375, 0.3247], ["P", 0.125, 0.625, 0.3247], ["P", 0.375, 0.875, 0.3247], ["P", 0.625, 0.125, 0.3247], ["P", 0.875, 0.375, 0.3247], ["P", 0.625, 0.625, 0.3247], ["P", 0.875, 0.875, 0.3247], ["In", 0.0, 0.0, 0.2783], ["In", 0.25, 0.25, 0.2783], ["In", 0.0, 0.5, 0.2783], ["In", 0.25, 0.75, 0.2783], ["In", 0.5, 0.0, 0.2783], ["In", 0.75, 0.25, 0.2783], ["In", 0.5, 0.5, 0.2783], ["In", 0.75, 0.75, 0.2783], ["P", 0.125, 0.375, 0.2319], ["P", 0.375, 0.125, 0.2319], ["P", 0.125, 0.875, 0.2319], ["P", 0.375, 0.625, 0.2319], ["P", 0.625, 0.375, 0.2319], ["P", 0.875, 0.125, 0.2319], ["P", 0.625, 0.875, 0.2319], ["P", 0.875, 0.625, 0.2319], ["In", 0.0, 0.25, 0.1856], ["In", 0.25, 0.0, 0.1856], ["In", 0.0, 0.75, 0.1856], ["In", 0.25, 0.5, 0.1856], ["In", 0.5, 0.25, 0.1856], ["In", 0.75, 0.0, 0.1856], ["In", 0.5, 0.75, 0.1856], ["In", 0.75, 0.5, 0.1856], ["P", 0.125, 0.125, 0.1392], ["P", 0.375, 0.375, 0.1392], ["P", 0.125, 0.625, 0.1392], ["P", 0.375, 0.875, 0.1392], ["P", 0.625, 0.125, 0.1392], ["P", 0.875, 0.375, 0.1392], ["P", 0.625, 0.625, 0.1392], ["P", 0.875, 0.875, 0.1392], ["In", 0.0008, 0.9995, 0.0932], ["In", 0.2551, 0.2489, 0.0923], ["In", 0.0007, 0.4999, 0.0925], ["In", 0.2532, 0.7456, 0.092], ["In", 0.5039, 0.0032, 0.0911], ["In", 0.7541, 0.2458, 0.0914], ["In", 0.5002, 0.501, 0.0926], ["In", 0.7496, 0.7521, 0.0923], ["P", 0.1338, 0.379, 0.0461], ["P", 0.3894, 0.1366, 0.0425], ["P", 0.1218, 0.8693, 0.0478], ["P", 0.3914, 0.6365, 0.0421], ["P", 0.6156, 0.3646, 0.0454], ["P", 0.8932, 0.1319, 0.0422], ["P", 0.6353, 0.8867, 0.0425], ["P", 0.8868, 0.6378, 0.0465], ["In", 0.0618, 0.2179, 0.9985], ["In", 0.2608, 0.9932, 0.0088], ["In", 0.9989, 0.7821, 0.9887], ["In", 0.2706, 0.4995, 0.0012], ["In", 0.4769, 0.2842, 0.9862], ["In", 0.7807, 0.9961, 0.9963], ["In", 0.4986, 0.7852, 0.9925], ["In", 0.7463, 0.5071, 0.0152], ["O", 0.0737, 0.6641, 0.7642], ["Sc", 0.7023, 0.1979, 0.9071], ["O", 0.4326, 0.1194, 0.7214], ["Sc", 0.8906, 0.0999, 0.7166], ["Sc", 0.3125, 0.6126, 0.8555], ["O", 0.9395, 0.3815, 0.8362], ["O", 0.3112, 0.3935, 0.5865], ["Sc", 0.7549, 0.7314, 0.8267], ["Sc", 0.6715, 0.3728, 0.5667], ["O", 0.3863, 0.5662, 0.53], ["O", 0.824, 0.9472, 0.5923], ["Sc", 0.0363, 0.6366, 0.5902], ["Sc", 0.9556, 0.3158, 0.8942], ["O", 0.0997, 0.2046, 0.8016], ["Sc", 0.267, 0.8518, 0.9193], ["O", 0.0311, 0.0278, 0.747], ["O", 0.9328, 0.6572, 0.6385], ["O", 0.8745, 0.1707, 0.7824], ["O", 0.6225, 0.5896, 0.6848], ["O", 0.5374, 0.2719, 0.5486], ["O", 0.5263, 0.777, 0.5584], ["O", 0.7588, 0.0661, 0.9378], ["Sc", 0.8009, 0.4901, 0.8281], ["Sc", 0.6841, 0.83, 0.5852], ["Sc", 0.1556, 0.3432, 0.6113], ["O", 0.4108, 0.89, 0.7794], ["O", 0.1363, 0.6638, 0.8588], ["Sc", 0.2374, 0.4752, 0.5368], ["Sc", 0.4243, 0.9062, 0.55], ["Sc", 0.8657, 0.1272, 0.6148], ["O", 0.3621, 0.886, 0.9713], ["Sc", 0.4999, 0.7492, 0.7763], ["O", 0.9336, 0.5607, 0.5311], ["O", 0.6612, 0.3822, 0.8434], ["O", 0.8181, 0.2078, 0.6727], ["Sc", 0.6488, 0.4473, 0.9073], ["O", 0.099, 0.4832, 0.5843], ["O", 0.8588, 0.807, 0.786], ["O", 0.228, 0.5906, 0.7046], ["Sc", 0.9421, 0.3951, 0.5574], ["O", 0.965, 0.8182, 0.698], ["O", 0.5819, 0.9783, 0.5867], ["O", 0.2334, 0.2476, 0.8762], ["O", 0.8843, 0.8905, 0.9603], ["O", 0.2386, 0.4594, 0.8528], ["Sc", 0.7139, 0.5086, 0.736], ["O", 0.3387, 0.9368, 0.6031], ["O", 0.2217, 0.0795, 0.6854], ["Sc", 0.2496, 0.3176, 0.8151], ["O", 0.6069, 0.12, 0.6648], ["Sc", 0.2949, 0.699, 0.6643], ["Sc", 0.4895, 0.0261, 0.6357], ["O", 0.2035, 0.1966, 0.5806], ["O", 0.5606, 0.4354, 0.7532], ["Sc", 0.1723, 0.4325, 0.7187], ["Sc", 0.6624, 0.2793, 0.6562], ["O", 0.238, 0.985, 0.8818], ["Sc", 0.5378, 0.7065, 0.8846], ["Sc", 0.9092, 0.848, 0.6371], ["O", 0.5869, 0.7719, 0.8315], ["Sc", 0.9243, 0.3462, 0.6734], ["O", 0.8273, 0.6352, 0.7162], ["O", 0.6177, 0.1876, 0.7611], ["O", 0.3714, 0.7545, 0.8866], ["Sc", 0.0839, 0.1658, 0.5366], ["Sc", 0.9877, 0.0753, 0.8147], ["O", 0.0503, 0.4654, 0.8962], ["O", 0.3672, 0.6399, 0.798], ["O", 0.1587, 0.6021, 0.5011], ["O", 0.4344, 0.6299, 0.6334], ["O", 0.943, 0.0229, 0.6609], ["O", 0.1193, 0.4229, 0.7818], ["Sc", 0.017, 0.7713, 0.8128], ["Sc", 0.604, 0.0518, 0.7207], ["O", 0.9801, 0.2932, 0.6149], ["O", 0.9877, 0.1388, 0.8798], ["O", 0.8083, 0.4774, 0.5912], ["Sc", 0.7266, 0.2393, 0.8036], ["O", 0.1554, 0.0855, 0.9691], ["O", 0.9303, 0.6552, 0.9474], ["Sc", 0.3732, 0.2567, 0.5633], ["O", 0.7179, 0.5972, 0.879], ["Sc", 0.285, 0.9418, 0.8193], ["Sc", 0.1555, 0.1554, 0.7432], ["Sc", 0.0801, 0.6278, 0.9179], ["O", 0.6773, 0.6551, 0.5961], ["O", 0.216, 0.5517, 0.943], ["O", 0.3838, 0.1575, 0.6228], ["Sc", 0.8653, 0.9572, 0.8962], ["Sc", 0.6154, 0.1221, 0.5507], ["Sc", 0.7994, 0.8197, 0.7277], ["O", 0.1162, 0.9976, 0.5574], ["O", 0.4232, 0.7118, 0.7161], ["O", 0.3338, 0.3473, 0.503], ["O", 0.7158, 0.2166, 0.5961], ["Sc", 0.4747, 0.2843, 0.7525], ["O", 0.671, 0.1158, 0.4918], ["O", 0.5881, 0.4178, 0.6207], ["O", 0.7615, 0.7674, 0.5306], ["Sc", 0.3435, 0.227, 0.6803], ["O", 0.9755, 0.9276, 0.8474], ["Sc", 0.4992, 0.49, 0.6653], ["Sc", 0.2396, 0.7124, 0.7566], ["Sc", 0.5318, 0.4712, 0.8145], ["Sc", 0.0651, 0.517, 0.8328], ["O", 0.2873, 0.8264, 0.5265], ["Sc", 0.2199, 0.0552, 0.618], ["O", 0.1297, 0.7846, 0.9432], ["O", 0.8099, 0.3952, 0.7719], ["O", 0.0184, 0.4748, 0.6971], ["O", 0.3328, 0.3636, 0.9657], ["O", 0.9289, 0.1216, 0.5546], ["O", 0.2798, 0.2888, 0.7441], ["Sc", 0.0917, 0.9355, 0.6945], ["O", 0.2586, 0.0483, 0.7743], ["O", 0.5751, 0.2972, 0.9329], ["Sc", 0.5047, 0.6183, 0.5732], ["O", 0.7973, 0.341, 0.9127], ["O", 0.918, 0.9175, 0.4866], ["O", 0.4809, 0.3274, 0.6869], ["O", 0.7339, 0.1377, 0.8524], ["O", 0.6151, 0.5164, 0.531], ["Sc", 0.1475, 0.1257, 0.9037], ["O", 0.9179, 0.6212, 0.8319], ["O", 0.6867, 0.5855, 0.7948], ["O", 0.7866, 0.8163, 0.8832], ["O", 0.0822, 0.3399, 0.5244], ["O", 0.1261, 0.9181, 0.6343], ["O", 0.6333, 0.7895, 0.7393], ["O", 0.2176, 0.3404, 0.6676], ["O", 0.4844, 0.5463, 0.873], ["O", 0.6007, 0.7529, 0.9415], ["O", 0.1322, 0.1278, 0.4784], ["Sc", 0.7691, 0.5863, 0.6463], ["Sc", 0.9714, 0.3199, 0.7765], ["O", 0.7629, 0.9915, 0.7267], ["Sc", 0.9907, 0.6418, 0.707], ["O", 0.2328, 0.8348, 0.7086], ["O", 0.0805, 0.2818, 0.9387], ["O", 0.7396, 0.802, 0.6533], ["O", 0.4938, 0.9244, 0.6855], ["Sc", 0.7656, 0.5986, 0.5447], ["Sc", 0.1775, 0.8438, 0.5791], ["Sc", 0.9473, 0.9471, 0.5473], ["O", 0.1804, 0.8287, 0.8007], ["O", 0.459, 0.0558, 0.5225], ["O", 0.7694, 0.4231, 0.6789], ["O", 0.19, 0.6954, 0.6124], ["Sc", 0.2097, 0.3893, 0.9128], ["O", 0.6932, 0.5427, 0.9573], ["O", 0.8033, 0.3443, 0.5213], ["Sc", 0.5637, 0.755, 0.6846], ["Sc", 0.3493, 0.9692, 0.7266], ["Sc", 0.7711, 0.6912, 0.9282], ["O", 0.0142, 0.2528, 0.7187], ["O", 0.0046, 0.8008, 0.5751], ["O", 0.4211, 0.3405, 0.8096]]}, "structure_after_r2scan": {"lattice_angstrom": [[11.81, 0.0, 0.0], [0.0, 11.81, 0.0], [0.0, 0.0, 31.822]], "sites_fractional": [["In", 0.0398, 0.9742, 0.4609], ["In", 0.2255, 0.2495, 0.4535], ["In", 0.9932, 0.5337, 0.4694], ["In", 0.2734, 0.6883, 0.4823], ["In", 0.508, 0.0361, 0.4586], ["In", 0.7564, 0.2288, 0.467], ["In", 0.4635, 0.4496, 0.4821], ["In", 0.7617, 0.7859, 0.4648], ["P", 0.1035, 0.393, 0.4173], ["P", 0.3678, 0.1332, 0.4121], ["P", 0.1542, 0.8412, 0.4188], ["P", 0.3892, 0.6031, 0.4232], ["P", 0.6188, 0.3648, 0.4264], ["P", 0.8895, 0.1153, 0.4198], ["P", 0.6141, 0.8805, 0.4189], ["P", 0.8631, 0.6358, 0.4192], ["In", 0.9954, 0.2493, 0.372], ["In", 0.2446, 0.9907, 0.3716], ["In", 0.0028, 0.7522, 0.3725], ["In", 0.2494, 0.5026, 0.3732], ["In", 0.505, 0.2557, 0.3709], ["In", 0.7527, 0.0035, 0.3732], ["In", 0.4949, 0.7437, 0.3735], ["In", 0.7416, 0.4943, 0.3753], ["P", 0.125, 0.125, 0.3247], ["P", 0.375, 0.375, 0.3247], ["P", 0.125, 0.625, 0.3247], ["P", 0.375, 0.875, 0.3247], ["P", 0.625, 0.125, 0.3247], ["P", 0.875, 0.375, 0.3247], ["P", 0.625, 0.625, 0.3247], ["P", 0.875, 0.875, 0.3247], ["In", 0.0, 0.0, 0.2783], ["In", 0.25, 0.25, 0.2783], ["In", 0.0, 0.5, 0.2783], ["In", 0.25, 0.75, 0.2783], ["In", 0.5, 0.0, 0.2783], ["In", 0.75, 0.25, 0.2783], ["In", 0.5, 0.5, 0.2783], ["In", 0.75, 0.75, 0.2783], ["P", 0.125, 0.375, 0.2319], ["P", 0.375, 0.125, 0.2319], ["P", 0.125, 0.875, 0.2319], ["P", 0.375, 0.625, 0.2319], ["P", 0.625, 0.375, 0.2319], ["P", 0.875, 0.125, 0.2319], ["P", 0.625, 0.875, 0.2319], ["P", 0.875, 0.625, 0.2319], ["In", 0.0, 0.25, 0.1856], ["In", 0.25, 0.0, 0.1856], ["In", 0.0, 0.75, 0.1856], ["In", 0.25, 0.5, 0.1856], ["In", 0.5, 0.25, 0.1856], ["In", 0.75, 0.0, 0.1856], ["In", 0.5, 0.75, 0.1856], ["In", 0.75, 0.5, 0.1856], ["P", 0.125, 0.125, 0.1392], ["P", 0.375, 0.375, 0.1392], ["P", 0.125, 0.625, 0.1392], ["P", 0.375, 0.875, 0.1392], ["P", 0.625, 0.125, 0.1392], ["P", 0.875, 0.375, 0.1392], ["P", 0.625, 0.625, 0.1392], ["P", 0.875, 0.875, 0.1392], ["In", 0.9991, 0.9997, 0.0923], ["In", 0.2538, 0.2497, 0.0922], ["In", 0.0025, 0.4981, 0.0928], ["In", 0.251, 0.7455, 0.0916], ["In", 0.5041, 0.0013, 0.0912], ["In", 0.7532, 0.245, 0.0914], ["In", 0.4988, 0.5006, 0.0922], ["In", 0.7489, 0.7524, 0.0922], ["P", 0.1315, 0.3761, 0.0448], ["P", 0.3845, 0.1311, 0.0425], ["P", 0.1143, 0.8638, 0.0469], ["P", 0.3841, 0.6309, 0.041], ["P", 0.6089, 0.3574, 0.0456], ["P", 0.8868, 0.1294, 0.0403], ["P", 0.6303, 0.8822, 0.0411], ["P", 0.8865, 0.6357, 0.0466], ["In", 0.0603, 0.2111, 0.9988], ["In", 0.256, 0.986, 0.0089], ["In", 0.9858, 0.7751, 0.9874], ["In", 0.2662, 0.4937, 0.9973], ["In", 0.4677, 0.2715, 0.9856], ["In", 0.7694, 0.996, 0.9938], ["In", 0.4894, 0.778, 0.9927], ["In", 0.7454, 0.4999, 0.0191], ["O", 0.0382, 0.6492, 0.764], ["Sc", 0.6927, 0.1836, 0.9009], ["O", 0.4116, 0.0975, 0.72], ["Sc", 0.8575, 0.072, 0.7142], ["Sc", 0.2854, 0.6012, 0.8526], ["O", 0.9212, 0.3619, 0.837], ["O", 0.2899, 0.3781, 0.5825], ["Sc", 0.7259, 0.7064, 0.8269], ["Sc", 0.6495, 0.3471, 0.5656], ["O", 0.3594, 0.5558, 0.5242], ["O", 0.7815, 0.9264, 0.5891], ["Sc", 0.0121, 0.6266, 0.5906], ["Sc", 0.9467, 0.3047, 0.8963], ["O", 0.0631, 0.1844, 0.8011], ["Sc", 0.2536, 0.8418, 0.9198], ["O", 0.0079, 0.0112, 0.7343], ["O", 0.894, 0.6384, 0.6346], ["O", 0.8451, 0.16, 0.7725], ["O", 0.5869, 0.5596, 0.6863], ["O", 0.5157, 0.251, 0.5449], ["O", 0.4981, 0.7554, 0.5548], ["O", 0.7293, 0.0469, 0.9329], ["Sc", 0.7811, 0.4681, 0.8291], ["Sc", 0.6493, 0.8055, 0.5823], ["Sc", 0.1342, 0.3297, 0.6086], ["O", 0.381, 0.8742, 0.7776], ["O", 0.106, 0.6527, 0.8568], ["Sc", 0.2067, 0.4527, 0.5335], ["Sc", 0.4013, 0.8919, 0.5506], ["Sc", 0.8305, 0.095, 0.6131], ["O", 0.354, 0.8789, 0.9702], ["Sc", 0.465, 0.7312, 0.7757], ["O", 0.9069, 0.5407, 0.5278], ["O", 0.6485, 0.3489, 0.8492], ["O", 0.8006, 0.1869, 0.6703], ["Sc", 0.6506, 0.4222, 0.9139], ["O", 0.0814, 0.4753, 0.5828], ["O", 0.8275, 0.7826, 0.7859], ["O", 0.1863, 0.5782, 0.7028], ["Sc", 0.9205, 0.3801, 0.5571], ["O", 0.9368, 0.7942, 0.6936], ["O", 0.5519, 0.958, 0.5856], ["O", 0.2134, 0.2359, 0.8735], ["O", 0.8755, 0.889, 0.9595], ["O", 0.213, 0.4467, 0.8494], ["Sc", 0.6901, 0.483, 0.7365], ["O", 0.317, 0.9262, 0.6028], ["O", 0.2057, 0.0664, 0.6858], ["Sc", 0.2225, 0.3024, 0.8128], ["O", 0.5929, 0.0957, 0.67], ["Sc", 0.2643, 0.6822, 0.6634], ["Sc", 0.4752, 0.0126, 0.6375], ["O", 0.1854, 0.1716, 0.5789], ["O", 0.576, 0.365, 0.764], ["Sc", 0.1396, 0.4085, 0.7153], ["Sc", 0.6398, 0.2563, 0.6571], ["O", 0.2188, 0.971, 0.881], ["Sc", 0.5103, 0.6858, 0.8838], ["Sc", 0.8625, 0.8223, 0.6349], ["O", 0.5588, 0.7485, 0.8302], ["Sc", 0.9031, 0.327, 0.6707], ["O", 0.798, 0.6113, 0.7142], ["O", 0.5864, 0.1358, 0.7693], ["O", 0.347, 0.7424, 0.8844], ["Sc", 0.0623, 0.1444, 0.5359], ["Sc", 0.9271, 0.0834, 0.8252], ["O", 0.0337, 0.4549, 0.8961], ["O", 0.3243, 0.635, 0.7944], ["O", 0.1369, 0.5863, 0.5001], ["O", 0.4049, 0.6092, 0.6309], ["O", 0.9012, 0.9889, 0.6572], ["O", 0.0941, 0.4095, 0.7795], ["Sc", 0.9878, 0.7576, 0.8123], ["Sc", 0.5757, 0.0119, 0.7245], ["O", 0.9629, 0.285, 0.6128], ["O", 0.9738, 0.1316, 0.885], ["O", 0.7819, 0.4557, 0.5899], ["Sc", 0.7021, 0.2297, 0.7964], ["O", 0.1518, 0.078, 0.9689], ["O", 0.9119, 0.6507, 0.9457], ["Sc", 0.3533, 0.2396, 0.5618], ["O", 0.6917, 0.5714, 0.8801], ["Sc", 0.2544, 0.926, 0.8181], ["Sc", 0.1248, 0.133, 0.7433], ["Sc", 0.0618, 0.6167, 0.917], ["O", 0.6454, 0.6309, 0.5944], ["O", 0.2055, 0.5417, 0.9392], ["O", 0.3745, 0.1501, 0.6236], ["Sc", 0.8373, 0.9338, 0.8971], ["Sc", 0.59, 0.0994, 0.5483], ["Sc", 0.7709, 0.7914, 0.7278], ["O", 0.0726, 0.9604, 0.5308], ["O", 0.389, 0.6944, 0.7142], ["O", 0.3189, 0.3328, 0.5007], ["O", 0.6844, 0.1902, 0.5959], ["Sc", 0.455, 0.2458, 0.7561], ["O", 0.654, 0.0972, 0.4906], ["O", 0.5633, 0.3921, 0.6192], ["O", 0.7339, 0.7449, 0.5281], ["Sc", 0.3237, 0.216, 0.6832], ["O", 0.9385, 0.9232, 0.846], ["Sc", 0.4674, 0.465, 0.6606], ["Sc", 0.2028, 0.7001, 0.7538], ["Sc", 0.5184, 0.4334, 0.8196], ["Sc", 0.0408, 0.5026, 0.8316], ["O", 0.2657, 0.8094, 0.5277], ["Sc", 0.2178, 0.0513, 0.6223], ["O", 0.1175, 0.7705, 0.9431], ["O", 0.7976, 0.3839, 0.7718], ["O", 0.9933, 0.4622, 0.6889], ["O", 0.329, 0.3568, 0.9625], ["O", 0.9087, 0.0962, 0.5569], ["O", 0.2541, 0.2685, 0.7432], ["Sc", 0.0577, 0.9186, 0.6855], ["O", 0.2357, 0.0353, 0.7739], ["O", 0.5667, 0.276, 0.9325], ["Sc", 0.4767, 0.5977, 0.571], ["O", 0.789, 0.3193, 0.9174], ["O", 0.8849, 0.8988, 0.4817], ["O", 0.4641, 0.3135, 0.6918], ["O", 0.7595, 0.127, 0.8477], ["O", 0.5889, 0.4927, 0.5299], ["Sc", 0.1361, 0.1135, 0.904], ["O", 0.8886, 0.6011, 0.8321], ["O", 0.6565, 0.5558, 0.7959], ["O", 0.761, 0.7928, 0.8829], ["O", 0.0682, 0.3207, 0.5281], ["O", 0.0962, 0.9409, 0.623], ["O", 0.602, 0.768, 0.7384], ["O", 0.2078, 0.3315, 0.6637], ["O", 0.4486, 0.5343, 0.8667], ["O", 0.5791, 0.7299, 0.9407], ["O", 0.1224, 0.1266, 0.4775], ["Sc", 0.7374, 0.5597, 0.6455], ["Sc", 0.9524, 0.304, 0.775], ["O", 0.7376, 0.9612, 0.7259], ["Sc", 0.965, 0.6223, 0.7054], ["O", 0.2003, 0.8212, 0.703], ["O", 0.0767, 0.2745, 0.9392], ["O", 0.6989, 0.7773, 0.6518], ["O", 0.4661, 0.9022, 0.6846], ["Sc", 0.7394, 0.5762, 0.5437], ["Sc", 0.1442, 0.8425, 0.5747], ["Sc", 0.9054, 0.923, 0.543], ["O", 0.1449, 0.8192, 0.7973], ["O", 0.4387, 0.0352, 0.519], ["O", 0.7436, 0.3993, 0.6784], ["O", 0.1564, 0.6992, 0.6127], ["Sc", 0.1984, 0.3792, 0.9106], ["O", 0.688, 0.5261, 0.9608], ["O", 0.7854, 0.3183, 0.5221], ["Sc", 0.5328, 0.731, 0.6837], ["Sc", 0.3176, 0.9525, 0.7248], ["Sc", 0.7484, 0.6705, 0.928], ["O", 0.0091, 0.2546, 0.7164], ["O", 0.9711, 0.7892, 0.5755], ["O", 0.3952, 0.3167, 0.8099]]}, "definitions": "The barrier for holes is the channel's valence edge less the insulator's, and that for electrons is the insulator's conduction edge less the channel's. By our own rule, the glass's valence edge passes over one filled level for every 20 anions, which in oxides usually puts it 0.2 to 0.7 eV under the highest, and with nitrogen can put it further. Its conduction edge passes over up to as many empty levels that are spread over fewer than ten atoms.", "run_times": ["r²SCAN and HSE06 on the channel's crystal in our DFT code (8 atoms): 28 s on 16 vCPUs (AMD EPYC).", "melt, quench and vibrations of the glass with PET-MAD, 6 runs (105 atoms): 959 to 2,937 s each on 4 vCPUs (AMD EPYC, Intel Xeon).", "r²SCAN relaxation of the glass in our DFT code, 6 runs (105 atoms): 75 to 466 s each on 16 vCPUs (AMD EPYC, Intel Xeon).", "levels of the glass in our DFT code, once with HSE06 and twice with dielectric-dependent PBE0, 6 runs (105 atoms): 253 to 497 s each on 16 vCPUs (AMD EPYC).", "melt and quench of the insulator on the channel with PET-MAD, 10 runs (245 atoms): 768 to 1,720 s each on 16 vCPUs (AMD EPYC, Intel Xeon).", "r²SCAN relaxation of the stack in our DFT code, 10 runs (245 atoms): 176 to 704 s each on 16 vCPUs (AMD EPYC, Intel Xeon)."]}